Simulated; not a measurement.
{"title": "Selective deposition: H₂ [hydrogen] on what Ru(EtCp)(NC₄H₄) [(ethylcyclopentadienyl)(pyrrolyl)ruthenium] leaves on amorphous WO₃ with 4.1 OH per nm² (a model of tungsten's native oxide)", "notation": "A star marks what is bound to the surface. EtCp is ethylcyclopentadienyl and NC₄H₄ is pyrrolyl. Where an atom is called the face's, it may be the fragment's.", "series": [{"series": "Selective deposition: H₂ [hydrogen] on what Ru(EtCp)(NC₄H₄) [(ethylcyclopentadienyl)(pyrrolyl)ruthenium] leaves on each surface", "what_changes": "the surface"}, {"series": "Selective deposition: H₂ [hydrogen] on what each precursor leaves on amorphous WO₃ with 4.1 OH per nm² (a model of tungsten's native oxide)", "what_changes": "the precursor"}, {"series": "Selective deposition: each co-reactant on what Ru(EtCp)(NC₄H₄) [(ethylcyclopentadienyl)(pyrrolyl)ruthenium] leaves on amorphous WO₃ with 4.1 OH per nm² (a model of tungsten's native oxide)", "what_changes": "the co-reactant"}], "method": {"slab": "The slab is a free film of fixed area, which a learned potential quenched from the melt, gave three split water molecules on top, and annealed. r²SCAN+rVV10 then relaxed it, and found no lower form in three anneals of 2 ps from 700 K. Its lower part is held, and its back is bare. It carries the product of the fastest first reaction that was found, O–H* + Ru(EtCp)(NC₄H₄) → O–Ru(EtCp)* + pyrrole. For this record DFT relaxed all but the 41 held atoms of the slab's 121 (RuW₂₄C₇H₁₄O₇₅), in a periodic cell of 13.00 by 13.00 Å at 120° (1.46 nm²) that is 30 Å high.", "dft": "Plane-wave PAW DFT, with a cutoff of 540 eV (around which the plane waves fade out), the Γ point alone, Gaussian smearing of 0.01 eV and a dipole correction. Each gas is one molecule in a box, at the same cutoff. Structures were converged on r²SCAN+rVV10's own forces, to 0.03 eV/Å unless a doubt says otherwise, by our optimiser, in which a learned potential only chooses the next point. Each energy is then a single point with a search for lower electronic states, magnetic ones included. The values in HSE06-D3(BJ), optB88-vdW and rev-vdW-DF2 are such single points on r²SCAN+rVV10's structures, and not those methods' own minima or saddles. ωB97M-V was run only where r²SCAN+rVV10 gives the slab a gap of over 1.2 eV in all the states concerned.", "search_for_poses": "The bound state is the lowest unreacted one that the searches for reactions met, so only places near the reacting sites were tried.", "search_for_reactions": "The sorts of reaction were chosen by rule, from the molecule's groups and the face's sites. Each was searched with the potential PET-MAD (PET-MAD-S 1.6, learned from r²SCAN without spin), with D3(BJ) added, from many docked starts at a few sites of each kind, by climbing from half-made bonds and by driving them. A second search with a learned potential proposed further paths. DFT followed the likeliest paths of the likeliest sorts, going by their tops and by how firmly their products are held. A product is its own path's, and a lower one may lie at another site. A saddle has a negative curvature in DFT, and was followed down on both sides. No barrier was searched for between the gas, the bound state and a path's own start. A lower path, or another reaction altogether, may exist.", "warnings": "The optimiser's points go through the program's interface for dynamics, which can warn of a trajectory's energy whenever the search jumps to an unrelated structure. A real change of electronic state at a given structure shows against its single point, and is then listed as a doubt.", "states": "All of these are r²SCAN+rVV10's, unless a key names another method. An atom's number is its place in the cell, and a bonded neighbour is any atom within about 1.3 times the sum of the covalent radii, which at a saddle can be a mere contact. Energies count from the surface before the step, with any arriving gas far away. An imaginary wavenumber is from DFT's curvature along a direction that the optimiser's model gave, so its size is a lower limit. Atoms' moments are Hirshfeld's. A slab's gap and edges are those of the whole thin slab at its k-points, surface states and underside included, so they aren't the material's own. Where a molecule has no bound empty level, its LUMO is a state of its box. The dipole is the whole cell's, and is positive where its positive end is on top. Positions are those of the molecule and the atoms that hold it, with the vacuum along +z."}, "known_errors": ["This method's transition states missed our check against measurements: r²SCAN+rVV10 put 18 of 19, mostly of small molecules on silicon and metals, lower against the gas than experiments do, and was off by 0.38 eV on average (76% of their mean size, or 3.7 decades in a rate at 250 °C), and rev-vdW-DF2 by 0.30 eV (59%). A second check judged r²SCAN+rVV10's mean errors by pass marks that we fixed beforehand. Its measurements are mostly of small molecules, and its desorptions mostly of weakly bound ones, near 200 K. The 55 free-energy barriers to desorption from metals were 22% off, mostly too high, which passes, but is no better than guessing one value for all (rev-vdW-DF2 was 30% off, mostly too low, and misses). Without Au and Ag r²SCAN+rVV10's error is 32%, which would miss. The 31 on bare oxides and graphite were 18% off, which passes (rev-vdW-DF2 was 29% off, and misses). The 20 prefactors of desorption were 1.5 decades off, mostly too high, which only just passes, but is no better than guessing one value for all. The 16 free-energy barriers to a first reaction on metals were 26% off, mostly too low, which misses (rev-vdW-DF2 was 26% off, mostly too low, and misses). The 14 free-energy barriers to a layer's decomposition on metals were 51% off, mostly too high, which misses, and is no better than guessing one value for all (rev-vdW-DF2 was 50% off, and misses). The worst was four times too high, in a perfect layer that left its fragments no free site, and 3 more layers gave no value. The 10 chances that a precursor reacts at a collision were 4.2 decades off, too high in 8, which misses, and is no better than guessing one value for all (rev-vdW-DF2 was 4.0 decades off, too high in 8, and misses). About half of those references are our estimates from the dose that saturates a face, whereas the calculation is for its best site. The 12 chances that H₂ or CH₄ reacts at a collision with a metal were 1.6 decades off, too high in 12, which passes (rev-vdW-DF2 was 1.0 decades off, too high in 10, and passes). The 43 full layers' densities were 27% off, which misses. On metals the outcome was right for 42 of 43 molecules that react on heating, and 18 of 27 that leave whole, which misses. Another 5 of its slowest cases hadn't ended. No rate was checked for a precursor of Mo, Ru or Hf, on a native oxide, or for any precursor on a layer.", "In r²SCAN+rVV10, 39 bound states moved by 0.02 eV on average (1% of the binding), and by 0.2 eV at most. The tops of 34 fastest reactions moved by 0.11 eV (11% of the barrier): four were lower by 0.1 to 0.5 eV, and three were higher, the worst by 0.8 and 1.2 eV. Once a slower reaction's top fell by 0.5 eV, which made it the fastest. Both searches share their potentials and their rules for sites, so they can miss the same path.", "Outside the rates, energies are electronic ones, extrapolated to no smearing, with no zero-point, thermal or entropy terms and no spin–orbit coupling. They hold for this slab and coverage, and the slab's size wasn't varied for this case.", "The face is one ideal slab, without steps, defects or impurities other than any that its description names, and it carries one such molecule in each cell.", "These are calculated steps on ideal slabs, and no forecast of whether or where a film grows, even where the methods agree. A rule that we built on such steps called 22 of 50 published cases of selective deposition rightly (44%), where always saying “no selectivity” gets 25."], "doubts": ["This is one patch of 1.5 nm² of one glass, whose sites differ from each other and from other patches'. All of its W is W(VI), where a real native oxide has lower oxides and the metal beneath it, which can take or give electrons.", "Some of these results are doubtful; see the notes after them."], "binding": {"reference": "The binding counts from another form of the surface, 0.08 eV below the prepared one in r²SCAN+rVV10, which was met in this search, so that the surface's own rearrangement isn't taken for binding. “The surface alone” below is that form, whose levels and dipole can differ from the prepared one's.", "value": {"quantity": "adsorption energy, which is negative where it binds. With its sign turned it's the barrier to desorption, if none lies in the way of adsorption", "eV": {"r²SCAN+rVV10": -0.46, "HSE06-D3(BJ)": -0.61, "optB88-vdW": -0.39, "rev-vdW-DF2": -0.42}, "agreement": "The slab's 4 methods with dispersion agree on the sign, and span 0.22 eV, or 48% of r²SCAN+rVV10's value."}, "held_by": "2 bonds between its H and the face's Ru", "shortest_distances_Å": {"its H to the face's Ru": 1.75}, "its_most_stretched_bond": "H–H, by 15%", "states": {"the surface alone": {"bonded_neighbours_Å": {"Ru105": "O56 2.06, O8 2.18, O100 2.26, C110 2.14, C112 2.14, C106 2.14, C111 2.15, C107 2.16"}, "bader_charges_e": {"Ru105": 0.93}, "gap_eV": {"r²SCAN+rVV10": 0.92, "HSE06-D3(BJ)": 1.76}, "band_edges_from_the_vacuum_eV": {"r²SCAN+rVV10": {"highest_filled": -5.45, "lowest_empty": -4.52}, "HSE06-D3(BJ)": {"highest_filled": -6.13, "lowest_empty": -4.36}}, "dipole_e_Å": 1.04}, "the free molecule": {"bonded_neighbours_Å": {"H122": "H123 0.74", "H123": "H122 0.74"}, "bader_charges_e": {"H122": 0.0, "H123": 0.0}, "homo_lumo_gap_eV": {"r²SCAN+rVV10": 10.91, "HSE06-D3(BJ)": 11.49}}, "the bound molecule": {"bonded_neighbours_Å": {"Ru105": "H122 1.75, H123 1.79, O56 2.05, O100 2.20, C106 2.13, C107 2.14, C110 2.14, C111 2.16, C112 2.16", "H122": "H123 0.85, Ru105 1.75", "H123": "H122 0.85, Ru105 1.79"}, "bader_charges_e": {"Ru105": 0.9, "H122": 0.0, "H123": -0.03, "sum over the atoms from the gas": -0.03}, "gap_eV": {"r²SCAN+rVV10": 0.93, "HSE06-D3(BJ)": 1.77}, "dipole_e_Å": 1.22}}, "vibrations": {"method": "r²SCAN+rVV10, harmonic, with imaginary wavenumbers written as negative", "moving_atoms": "H2", "zero_point_energy_less_the_reactants_eV": 0.15, "wavenumbers_per_cm": [2912, 1645, 960, 562, 439, 273]}, "positions_Å": "Ru105 8.82 4.67 18.13; H122 7.93 3.41 18.96; H123 8.58 2.97 18.63"}, "notes_on_the_binding": ["HSE06-D3(BJ)'s values are less sure, since the program warned of the surface alone and the bound molecule (dispersion reference change)."], "reactions": [{"sort": "transfer of its hydrogen to the fragment's EtCp", "equation": "Ru(EtCp)* + H₂ → RuH* + EtCpH", "reacting_bonds": {"where_the_path's_search_began": "at the grafted Ru, with the molecule's hydrogen going straight to the EtCp", "bonds_to_form": ["H123–C106", "Ru105–H122"], "bonds_to_break": ["H122–H123"], "bonds_free_to_break_or_stay": ["Ru105–C106", "Ru105–C107", "Ru105–C110", "Ru105–C111", "Ru105–C112"]}, "outcome": "One saddle was found on the path. The product has a lower form, which a learned potential found and DFT relaxed, and the way to it wasn't calculated. The energy with all the products on the surface is that of intermediate 1, which lies below the path's end.", "doubts": ["Some of these results are doubtful; see the notes after them."], "reference": "Its energies count from another form of the surface, 0.08 eV below the prepared one in r²SCAN+rVV10.", "values": [{"quantity": "barrier, from the bound molecule to the highest saddle", "eV": {"r²SCAN+rVV10": 1.42, "HSE06-D3(BJ)": 1.51, "optB88-vdW": 1.34, "rev-vdW-DF2": 1.37}, "agreement": "The slab's 4 methods with dispersion span 0.17 eV, or 12% of r²SCAN+rVV10's value."}, {"quantity": "energy of the highest saddle, from the reactants apart", "eV": {"r²SCAN+rVV10": 0.96, "HSE06-D3(BJ)": 0.9, "optB88-vdW": 0.95, "rev-vdW-DF2": 0.95}, "agreement": "The slab's 4 methods with dispersion agree on the sign, and span 0.06 eV, or 6% of r²SCAN+rVV10's value."}, {"quantity": "reaction energy with all the products on the surface, from the reactants apart", "eV": {"r²SCAN+rVV10": 0.1, "HSE06-D3(BJ)": 0.03, "optB88-vdW": 0.12, "rev-vdW-DF2": 0.08}, "agreement": "The slab's 4 methods with dispersion agree on the sign, and span 0.09 eV, or 90% of r²SCAN+rVV10's value."}, {"quantity": "reaction energy with the by-product in the gas, from the reactants apart", "eV": {"r²SCAN+rVV10": 3.84, "HSE06-D3(BJ)": 3.56, "optB88-vdW": 3.72, "rev-vdW-DF2": 3.68}, "agreement": "The slab's 4 methods with dispersion agree on the sign, and span 0.28 eV, or 7% of r²SCAN+rVV10's value."}, {"quantity": "the same, with the product in its settled form", "eV": {"r²SCAN+rVV10": 2.9, "HSE06-D3(BJ)": 2.98, "optB88-vdW": 2.76, "rev-vdW-DF2": 2.61}, "agreement": "The slab's 4 methods with dispersion agree on the sign, and span 0.37 eV, or 13% of r²SCAN+rVV10's value."}, {"quantity": "desorption energy of the by-product, which includes the surface's relaxation afterwards, with no barrier searched for", "eV": {"r²SCAN+rVV10": 3.74, "HSE06-D3(BJ)": 3.53, "optB88-vdW": 3.6, "rev-vdW-DF2": 3.6}, "agreement": "The slab's 4 methods with dispersion agree on the sign, and span 0.21 eV, or 6% of r²SCAN+rVV10's value."}], "notes": ["The path was built on another form of the surface, to which the potential relaxed it. In DFT that lies 0.08 eV below the prepared one, whose place it takes as the reference.", "Where two minima follow each other on the path, the saddle between them wasn't located. They can differ in conformation or in bonding.", "HSE06-D3(BJ)'s values are less sure, since the program warned of the surface before the step, the saddle, the path's end, the adsorbed complex, the surface after the step, the settled product and the products together on the surface (dispersion reference change, unconfirmed state)."], "states": [{"state": "the path's start", "is": "a minimum", "energy_eV": -0.35, "lengths_Å": {"H123–C106": 2.6, "Ru105–H122": 1.78, "H122–H123": 0.85, "Ru105–C106": 2.14, "Ru105–C107": 2.16, "Ru105–C110": 2.16, "Ru105–C111": 2.15, "Ru105–C112": 2.15}, "other_bonds_since_the_reactants": "Ru105–H123 formed, and O8–Ru105 parted"}, {"state": "the saddle", "is": "a saddle", "energy_eV": 0.96, "lengths_Å": {"H123–C106": 1.1, "Ru105–H122": 1.57, "H122–H123": 2.77, "Ru105–C106": 2.57, "Ru105–C107": 2.31, "Ru105–C110": 2.28, "Ru105–C111": 2.14, "Ru105–C112": 2.14}, "angles_deg": {"H122–H123–C106": 88, "Ru105–C106–H123": 90, "H123–H122–Ru105": 75, "C106–Ru105–H122": 87, "C107–Ru105–H122": 122, "C110–Ru105–H122": 137, "C111–Ru105–H122": 104, "C112–Ru105–H122": 74}, "imaginary_wavenumber_per_cm": 73, "bonded_neighbours_Å": {"Ru105": "H122 1.57, O56 2.03, O100 2.14, C112 2.14, C111 2.14, C110 2.28, C107 2.31", "C106": "H123 1.10, H113 1.11, C112 1.51, C107 1.53", "C107": "C110 1.40, C108 1.49, C106 1.53, Ru105 2.31", "C110": "H119 1.08, C107 1.40, C111 1.43, Ru105 2.28", "C111": "H120 1.08, C112 1.42, C110 1.43, Ru105 2.14", "C112": "H121 1.08, C111 1.42, C106 1.51, Ru105 2.14", "H122": "Ru105 1.57", "H123": "C106 1.10"}, "bader_charges_e": {"Ru105": 0.93, "C106": 0.03, "C107": -0.13, "C110": -0.1, "C111": -0.1, "C112": -0.09, "H122": -0.12, "H123": 0.02}, "gap_eV": {"r²SCAN+rVV10": 0.52, "HSE06-D3(BJ)": 1.26}, "dipole_e_Å": 1.27, "other_bonds_since_the_reactants": "O8–Ru105 parted"}, {"state": "intermediate 1", "is": "a minimum", "energy_eV": 0.1, "lengths_Å": {"H123–C106": 1.09, "Ru105–H122": 1.54, "H122–H123": 2.11, "Ru105–C106": 2.73, "Ru105–C107": 2.19, "Ru105–C110": 2.09, "Ru105–C111": 2.11, "Ru105–C112": 2.21}, "other_bonds_since_the_reactants": "O8–Ru105 parted"}, {"state": "the path's end", "is": "a minimum", "energy_eV": 0.31, "lengths_Å": {"H123–C106": 1.09, "Ru105–H122": 1.55, "H122–H123": 2.14, "Ru105–C106": 2.75, "Ru105–C107": 2.15, "Ru105–C110": 2.07, "Ru105–C111": 2.1, "Ru105–C112": 2.18}, "bonded_neighbours_Å": {"Ru105": "H122 1.55, O56 2.02, O100 2.24, C110 2.07, C111 2.10, C107 2.15, C112 2.18", "C106": "H123 1.09, H113 1.10, C112 1.52, C107 1.53", "C107": "C110 1.44, C108 1.49, C106 1.53, Ru105 2.15", "C110": "H119 1.08, C111 1.44, C107 1.44, Ru105 2.07", "C111": "H120 1.08, C112 1.42, C110 1.44, Ru105 2.10", "C112": "H121 1.08, C111 1.42, C106 1.52, Ru105 2.18", "H122": "Ru105 1.55", "H123": "C106 1.09"}, "bader_charges_e": {"Ru105": 0.86, "C106": 0.08, "C107": -0.05, "C110": -0.12, "C111": -0.11, "C112": -0.08, "H122": -0.08, "H123": 0.0}, "gap_eV": {"r²SCAN+rVV10": 0.67, "HSE06-D3(BJ)": 1.57}, "dipole_e_Å": 1.08, "other_bonds_since_the_reactants": "O8–Ru105 parted"}, {"state": "the surface after the step", "is": "a minimum", "lengths_Å": {"Ru105–H122": 1.55}, "bonded_neighbours_Å": {"Ru105": "H122 1.55, O56 1.88, O100 1.98", "H122": "Ru105 1.55"}, "bader_charges_e": {"Ru105": 0.93, "H122": -0.12}, "gap_eV": {"r²SCAN+rVV10": 0.73, "HSE06-D3(BJ)": 1.4}, "band_edges_from_the_vacuum_eV": {"r²SCAN+rVV10": {"highest_filled": -5.67, "lowest_empty": -4.94}, "HSE06-D3(BJ)": {"highest_filled": -6.19, "lowest_empty": -4.79}}, "dipole_e_Å": 0.71, "other_bonds_since_the_reactants": "O8–Ru105 parted"}, {"state": "the leaving gas", "is": "a molecule of C₇H₁₀", "lengths_Å": {"H123–C106": 1.1}, "bonded_neighbours_Å": {"C106": "H123 1.10, H113 1.10, C112 1.50, C107 1.50", "C107": "C110 1.35, C108 1.49, C106 1.50", "C110": "H119 1.08, C107 1.35, C111 1.46", "C111": "H120 1.08, C112 1.35, C110 1.46", "C112": "H121 1.08, C111 1.35, C106 1.50", "H123": "C106 1.10"}, "bader_charges_e": {"C106": 0.01, "C107": -0.04, "C110": -0.05, "C111": -0.04, "C112": -0.05, "H123": 0.02}, "homo_lumo_gap_eV": {"r²SCAN+rVV10": 3.97, "HSE06-D3(BJ)": 4.78}}, {"state": "the settled product", "bonded_neighbours_Å": {"Ru105": "H122 1.56, O100 2.01, O56 2.03, O8 2.10, O52 2.14", "H122": "Ru105 1.56"}, "bader_charges_e": {"Ru105": 0.98, "H122": -0.05}, "gap_eV": {"r²SCAN+rVV10": 0.91, "HSE06-D3(BJ)": 1.89}, "dipole_e_Å": 0.32}, {"state": "the products together on the surface", "bonded_neighbours_Å": {"Ru105": "H122 1.54, O56 2.01, O100 2.15, C110 2.09, C111 2.11, C107 2.19, C112 2.21", "C106": "H123 1.09, H113 1.10, C112 1.52, C107 1.52", "C107": "C110 1.42, C108 1.49, C106 1.52, Ru105 2.19", "C110": "H119 1.08, C107 1.42, C111 1.45, Ru105 2.09", "C111": "H120 1.08, C112 1.41, C110 1.45, Ru105 2.11", "C112": "H121 1.08, C111 1.41, C106 1.52, Ru105 2.21", "H122": "Ru105 1.54", "H123": "C106 1.09"}, "bader_charges_e": {"Ru105": 0.92, "C106": 0.07, "C107": -0.07, "C110": -0.13, "C111": -0.11, "C112": -0.09, "H122": -0.06, "H123": 0.01}, "gap_eV": {"r²SCAN+rVV10": 0.58, "HSE06-D3(BJ)": 1.41}, "dipole_e_Å": 1.11}], "positions_Å": {"the saddle": "O56 9.83 3.85 16.59; O100 7.17 4.38 16.65; Ru105 8.73 4.66 18.09; C106 9.49 5.10 20.51; C107 10.09 5.98 19.41; C108 11.57 6.16 19.25; C109 11.97 6.70 17.88; C110 9.07 6.77 18.88; C111 7.80 6.21 19.24; C112 8.05 5.09 20.07; H113 9.66 5.56 21.50; H114 12.06 5.20 19.43; H115 11.92 6.84 20.04; H116 13.05 6.81 17.81; H117 11.52 7.67 17.67; H118 11.64 6.00 17.11; H119 9.21 7.60 18.19; H120 6.84 6.60 18.93; H121 7.27 4.53 20.56; H122 8.09 3.33 18.63; H123 9.93 4.10 20.55", "the surface after the step": "O56 9.82 3.99 16.52; O100 7.15 4.35 16.68; Ru105 8.73 4.99 17.69; H122 8.62 3.91 18.79"}, "notes_on_the_results": {"doubts": ["Another proposed path, which might be lower, came to nothing in DFT. The path has a hump, at which no saddle was found.", "The single point of the surface after the step has a force of 0.34 eV/Å, where the run that made its structure had 0.02."]}}, {"sort": "scission of its H–H bond across the fragment's bond to the face", "equation": "Ru(EtCp)* + H₂ → RuH(EtCp)* + H*, with that H on an atom that held the fragment", "reacting_bonds": {"where_the_path's_search_began": "with its hydrogen going to an O atom bonded to one Ru and one W", "bonds_to_form": ["H123–O56", "Ru105–H122"], "bonds_to_break": ["H122–H123"], "bonds_free_to_break_or_stay": ["Ru105–O56"]}, "outcome": "One saddle was found on the path.", "reference": "Its energies count from another form of the surface, 0.08 eV below the prepared one in r²SCAN+rVV10.", "values": [{"quantity": "barrier, from the bound molecule to the highest saddle", "eV": {"r²SCAN+rVV10": 1.37, "HSE06-D3(BJ)": 1.54, "optB88-vdW": 1.33, "rev-vdW-DF2": 1.29}, "agreement": "The slab's 4 methods with dispersion span 0.25 eV, or 18% of r²SCAN+rVV10's value."}, {"quantity": "energy of the highest saddle, from the reactants apart", "eV": {"r²SCAN+rVV10": 0.91, "HSE06-D3(BJ)": 0.93, "optB88-vdW": 0.94, "rev-vdW-DF2": 0.88}, "agreement": "The slab's 4 methods with dispersion agree on the sign, and span 0.06 eV, or 7% of r²SCAN+rVV10's value."}, {"quantity": "reaction energy with all the products on the surface, from the reactants apart", "eV": {"r²SCAN+rVV10": 0.32, "HSE06-D3(BJ)": 0.23, "optB88-vdW": 0.45, "rev-vdW-DF2": 0.42}, "agreement": "The slab's 4 methods with dispersion agree on the sign, and span 0.22 eV, or 69% of r²SCAN+rVV10's value."}], "notes": ["The path was built on another form of the surface, to which the potential relaxed it. In DFT that lies 0.08 eV below the prepared one, whose place it takes as the reference.", "HSE06-D3(BJ)'s values are less sure, since the program warned of the surface before the step, the path's start, the saddle and the path's end (dispersion reference change)."], "states": [{"state": "the saddle", "is": "a saddle", "energy_eV": 0.91, "lengths_Å": {"H123–O56": 1.08, "Ru105–H122": 1.69, "H122–H123": 1.3, "Ru105–O56": 2.31}, "angles_deg": {"H122–H123–O56": 152, "Ru105–O56–H123": 58, "H123–H122–Ru105": 81, "O56–Ru105–H122": 68}, "imaginary_wavenumber_per_cm": 598, "bonded_neighbours_Å": {"O56": "H123 1.08, W73 1.86, Ru105 2.31", "Ru105": "H122 1.69, H123 1.97, C112 2.10, C106 2.13, C111 2.13, C107 2.18, C110 2.22, O100 2.13, O56 2.31", "H122": "Ru105 1.69", "H123": "O56 1.08, Ru105 1.97"}, "bader_charges_e": {"O56": -1.12, "Ru105": 0.83, "H122": -0.32, "H123": 0.52, "sum over the atoms from the gas": 0.21}, "moments_muB": {"cell": 0.0, "Ru105": 0.24}, "gap_eV": {"r²SCAN+rVV10": 0.02, "HSE06-D3(BJ)": 0.17}, "dipole_e_Å": 0.95, "other_bonds_since_the_reactants": "O8–Ru105 parted"}, {"state": "the path's end", "is": "a minimum", "energy_eV": 0.32, "lengths_Å": {"H123–O56": 0.97, "Ru105–H122": 1.6, "H122–H123": 2.5, "Ru105–O56": 2.14}, "bonded_neighbours_Å": {"O56": "H123 0.97, W73 2.03, Ru105 2.14", "Ru105": "H122 1.60, O100 2.11, O56 2.14, C106 2.15, C112 2.16, C107 2.19, C111 2.20, C110 2.22", "H122": "Ru105 1.60", "H123": "O56 0.97"}, "bader_charges_e": {"O56": -1.19, "Ru105": 0.95, "H122": -0.17, "H123": 0.62, "sum over the atoms from the gas": 0.45}, "moments_muB": {"cell": 0.0, "Ru105": -0.7, "W81": 0.19, "W33": 0.16}, "gap_eV": {"r²SCAN+rVV10": 0.17, "HSE06-D3(BJ)": 0.44}, "dipole_e_Å": 1.34, "other_bonds_since_the_reactants": "O8–Ru105 parted"}]}], "rates": {"about": "Rates are by transition-state theory, from each named method's energies on r²SCAN+rVV10's structures, with a value for each temperature. The spread is the range of the methods' logarithms. rev-vdW-DF2 and optB88-vdW are close kin, so their agreement shows little. Gases are ideal, with their translation, rigid rotation, symmetry number and spin. Calculated vibrations are r²SCAN+rVV10's harmonic ones, of the whole molecule and of the surface's light atoms that it engages. A small imaginary one counts as real, and any under 50 cm⁻¹ is raised to that. Estimated vibrations come from a rule of ours, which turns a gas's rigid motions into soft vibrations and is fitted to calculated ones, so their prefactors are only typical ones. On 919 calculated states, most of them outside that fit, it misses the free energy's thermal part by 12% on average (about 13-fold in a rate at 280 °C), and by far more with bulky ligands, so it's shifted to match a like calculated state where there is one. Where H₂ meets a precursor's fragment, the estimate for a top or an added product is instead the median of the like calculated ones, which misses those by 7% on average. Every site is taken to cover 0.2 nm², to match the calculated one, to ignore its neighbours and to trap each molecule that strikes it while it's empty. Desorption follows from that by detailed balance. “At once” marks a constant over kT/h, about 10¹³ s⁻¹, where this theory fails and no spread is given. A reaction's rate is how fast an unreacted site is converted for good, if that were its only reaction. A product can fall back until its by-product leaves, or until a further step uses it up, which is assumed to take a second. Only the time that a site spends unreacted is counted, so a rate can exceed that step's. The rate includes the wait for a molecule, so it can't exceed the collisions, and methods that all reach that limit may still differ on the barrier. Tunnelling, other conformers and a weakly bound molecule's free gliding are left out, so the spread isn't the whole error. These are single steps on an ideal face, and not rates of growth.", "celsius": [150, 250, 350, 450], "gas_pressure_Pa": 10, "log10_collisions_with_a_site_per_second": [5.3, 5.2, 5.2, 5.1], "the_whole_molecule": {"vibrations": "calculated", "entropy_of_adsorption_J_per_mol_K_at_250_C_and_1_bar": -120, "desorption": {"log10_prefactor_per_second_at_250_C": 15.3, "arrhenius_activation_energy_eV_at_250_C": {"r²SCAN+rVV10": 0.36, "rev-vdW-DF2": 0.32, "optB88-vdW": 0.3, "HSE06-D3(BJ)": 0.51}, "log10_rate_constant_per_second": {"r²SCAN+rVV10": [10.9, 11.8, 12.3, 12.7], "rev-vdW-DF2": [11.5, 12.2, 12.7, 13.0], "optB88-vdW": [11.8, 12.4, 12.9, "at once"], "HSE06-D3(BJ)": [9.2, 10.3, 11.1, 11.7], "spread": [2.6, 2.1, 1.8, null]}}, "log10_share_of_sites_taken_if_it_did_not_react": {"r²SCAN+rVV10": [-5.7, -6.6, -7.2, -7.6], "rev-vdW-DF2": [-6.2, -7.0, -7.5, -7.9], "optB88-vdW": [-6.5, -7.2, -7.7, -8.1], "HSE06-D3(BJ)": [-3.9, -5.1, -6.0, -6.5], "spread": [2.6, 2.1, 1.7, 1.6]}}, "reactions": [{"equation": "Ru(EtCp)* + H₂ → RuH* + EtCpH", "note": "By r²SCAN+rVV10 at 150 °C its product mostly falls back, so its rate rests on the assumed further step, and would be higher if that is quicker.", "vibrations": "calculated and estimated", "over_its_transition_state_from_the_bound_molecule": {"log10_prefactor_per_second_at_250_C": 12.8, "arrhenius_activation_energy_eV_at_250_C": {"r²SCAN+rVV10": 1.39, "rev-vdW-DF2": 1.34, "optB88-vdW": 1.31, "HSE06-D3(BJ)": 1.48}, "log10_rate_constant_per_second": {"r²SCAN+rVV10": [-3.8, -0.6, 1.6, 3.1], "rev-vdW-DF2": [-3.1, 0.0, 2.0, 3.5], "optB88-vdW": [-2.8, 0.2, 2.2, 3.7], "HSE06-D3(BJ)": [-4.8, -1.4, 0.9, 2.5], "spread": [2.0, 1.6, 1.3, 1.2]}}, "log10_reverse_rate_constant_per_second": {"r²SCAN+rVV10": [3.6, 5.4, 6.6, 7.4], "rev-vdW-DF2": [3.5, 5.3, 6.5, 7.4], "optB88-vdW": [4.0, 5.6, 6.8, 7.6], "HSE06-D3(BJ)": [3.5, 5.3, 6.5, 7.4], "spread": [0.5, 0.3, 0.3, 0.2]}, "desorption_of_its_by_product": {"log10_prefactor_per_second_at_250_C": 17.8, "arrhenius_activation_energy_eV_at_250_C": {"r²SCAN+rVV10": 3.53, "rev-vdW-DF2": 3.39, "optB88-vdW": 3.39, "HSE06-D3(BJ)": 3.32}, "log10_rate_constant_per_second": {"r²SCAN+rVV10": [-24.2, -16.2, -10.7, -6.8], "rev-vdW-DF2": [-22.6, -14.9, -9.6, -5.9], "optB88-vdW": [-22.6, -14.9, -9.6, -5.9], "HSE06-D3(BJ)": [-21.8, -14.2, -9.1, -5.4], "spread": [2.4, 2.0, 1.6, 1.4]}}, "log10_rate_of_first_reaching_its_product_per_site_per_second": {"r²SCAN+rVV10": [-9.4, -7.2, -5.6, -4.5], "rev-vdW-DF2": [-9.3, -7.0, -5.5, -4.4], "optB88-vdW": [-9.3, -7.0, -5.5, -4.4], "HSE06-D3(BJ)": [-8.7, -6.5, -5.1, -4.0], "spread": [0.7, 0.7, 0.5, 0.5]}, "log10_rate_per_site_per_second_if_it_were_the_only_reaction": {"r²SCAN+rVV10": [-13.1, -12.5, -12.2, -11.9], "rev-vdW-DF2": [-12.8, -12.3, -12.0, -11.7], "optB88-vdW": [-13.3, -12.7, -12.3, -12.0], "HSE06-D3(BJ)": [-12.2, -11.8, -11.5, -11.4], "spread": [1.1, 0.9, 0.8, 0.6]}}, {"equation": "Ru(EtCp)* + H₂ → RuH(EtCp)* + H*, with that H on an atom that held the fragment", "note": "By r²SCAN+rVV10 at 150 °C its product mostly falls back, so its rate rests on the assumed further step, and would be higher if that is quicker.", "vibrations": "calculated", "over_its_transition_state_from_the_bound_molecule": {"log10_prefactor_per_second_at_250_C": 13.1, "log10_rate_constant_per_second": {"r²SCAN+rVV10": [-2.6, 0.4, 2.4, 3.9], "rev-vdW-DF2": [-1.7, 1.1, 3.0, 4.4], "optB88-vdW": [-2.2, 0.8, 2.7, 4.2], "HSE06-D3(BJ)": [-4.6, -1.3, 1.0, 2.7], "spread": [2.9, 2.4, 2.0, 1.7]}}, "log10_rate_per_site_per_second_if_it_were_the_only_reaction": {"r²SCAN+rVV10": [-15.9, -14.8, -14.1, -13.6], "rev-vdW-DF2": [-17.0, -15.7, -14.9, -14.2], "optB88-vdW": [-17.4, -16.0, -15.1, -14.4], "HSE06-D3(BJ)": [-14.8, -13.9, -13.4, -12.9], "spread": [2.6, 2.1, 1.7, 1.5]}}]}, "notes_on_the_results": {"doubts": ["The fragment is taken as given. By r²SCAN+rVV10 at 250 °C and 10 Pa it forms at 10^4.1 s⁻¹ for each site.", "The face has rearranged under the bound molecule, in that 1 of its Ru–O bonds parted. The binding includes that, and no barrier to it was searched for.", "D3's coefficients for W switch near these structures, by a step of about 0.12 eV for each such atom, so HSE06-D3(BJ)'s values are less sure."]}, "run_times": ["r²SCAN+rVV10 relaxation, with the learned potential PET-MAD choosing the steps, 12 runs (106 to 123 atoms): 94 to 485 s each on 16 vCPUs (AMD EPYC, Intel Xeon).", "r²SCAN+rVV10 single point, with a search for lower electronic states, 25 runs (106 to 123 atoms): 140 to 1,975 s each on 16 vCPUs (AMD EPYC, Intel Xeon).", "r²SCAN+rVV10 relaxation of a molecule in the DFT code, with the learned potential PET-MAD choosing the steps, 2 runs (2 to 17 atoms): 13 to 65 s each on 8 vCPUs (AMD EPYC, Intel Xeon).", "r²SCAN+rVV10 single point of a molecule in the DFT code, with a search for lower electronic states, 2 runs (2 to 17 atoms): 18 to 111 s each on 8 vCPUs (AMD EPYC, Intel Xeon).", "search for the step's paths with the learned potential PET-MAD and D3(BJ), 2 runs (123 atoms): 4,702 to 7,393 s each on 16 vCPUs (AMD EPYC).", "first guesses at the step's saddles with the learned potential PET-MAD and D3(BJ), 2 runs (123 atoms): 851 to 855 s each on 16 vCPUs (AMD EPYC).", "searches for saddles and their ends with a learned potential, and not DFT, 5 runs (123 atoms): 7 to 420 s each on one shared H100.", "turning groups about their bonds, with no energies: 3 s on 4 vCPUs (AMD EPYC).", "checks of the proposed structures with the learned potential PET-MAD and D3(BJ) (123 atoms): 717 s on 8 vCPUs (Intel Xeon).", "r²SCAN+rVV10 search for saddles and their ends in the DFT code, with the learned potential PET-MAD choosing the steps, 4 runs (123 atoms): 1,391 to 12,459 s each on 32 vCPUs (AMD EPYC, Intel Xeon).", "anneals by molecular dynamics, and relaxations with a learned potential, and not DFT, 2 runs (106 to 123 atoms): 14 to 49 s each on one shared H100.", "rev-vdW-DF2 single point of a molecule in the DFT code, with a search for lower electronic states, 2 runs (2 to 17 atoms): 10 to 99 s each on 8 vCPUs (AMD EPYC, Intel Xeon).", "optB88-vdW single point of a molecule in the DFT code, with a search for lower electronic states, 2 runs (2 to 17 atoms): 10 to 103 s each on 8 vCPUs (AMD EPYC, Intel Xeon).", "HSE06-D3(BJ) single point of a molecule in the DFT code, with a search for lower electronic states, 2 runs (2 to 17 atoms): 9 to 143 s each on 8 vCPUs (AMD EPYC, Intel Xeon).", "rev-vdW-DF2 single point, with a search for lower electronic states, 4 runs (106 to 123 atoms): 58 to 206 s each on 16 vCPUs (AMD EPYC, Intel Xeon).", "optB88-vdW single point, with a search for lower electronic states, 4 runs (106 to 123 atoms): 54 to 308 s each on 16 vCPUs (AMD EPYC, Intel Xeon).", "HSE06-D3(BJ) single point, with a search for lower electronic states, 4 runs (106 to 123 atoms): 413 to 4,450 s each on 16 vCPUs (AMD EPYC, Intel Xeon).", "rev-vdW-DF2 single points on 3 structures in the DFT code, with a search for lower electronic states (123 atoms): 279 s on 16 vCPUs (AMD EPYC).", "optB88-vdW single points on 3 structures in the DFT code, with a search for lower electronic states (123 atoms): 317 s on 16 vCPUs (AMD EPYC).", "HSE06-D3(BJ) single points on 3 structures in the DFT code, with a search for lower electronic states (123 atoms): 1,307 s on 16 vCPUs (AMD EPYC).", "rev-vdW-DF2 single points on 4 structures in the DFT code, with a search for lower electronic states (123 atoms): 367 s on 16 vCPUs (AMD EPYC).", "optB88-vdW single points on 4 structures in the DFT code, with a search for lower electronic states (123 atoms): 908 s on 16 vCPUs (Intel Xeon).", "HSE06-D3(BJ) single points on 4 structures in the DFT code, with a search for lower electronic states (123 atoms): 7,789 s on 16 vCPUs (Intel Xeon).", "r²SCAN+rVV10 force constants by finite differences in the DFT code, 8 runs (121 to 123 atoms): 142 to 2,128 s each on 16 vCPUs (AMD EPYC, Intel Xeon).", "r²SCAN+rVV10 force constants by finite differences in the DFT code (2 atoms): 25 s on 8 vCPUs (AMD EPYC)."]}